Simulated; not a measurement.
{"formula": "Tl2Ba2CaCu2O8", "space_group": "I4/mmm", "property": "relaxed structure and formation energy", "method": {"name": "r²SCAN", "program": "dft", "known_error": "On oxides and halides in our tests, it missed measured formation enthalpies by 0.07 eV per atom and volumes by 1% on average. Its competing phases and elements may have used any of our builds. Put on one zero, their energies agreed within 0.13 meV per atom in nine of ten, but about one magnetic run in fifty ended in another state."}, "notes": ["A learned potential took the relaxation's first steps, and DFT finished it. No distortion of lower symmetry was looked for, except any that an order of spins or orbitals brings, so the crystal may be unstable against one.", "The values with spin–orbit coupling rest on a further run, with no atom moved and the spins started along c. All the others leave it out.", "The hull is built from a list of measured and predicted phases of these elements, in the same method. Most of those were relaxed by a learned potential and then loosely by DFT, which in a few left the potential's cell as it was.", "In our tests the cohesive energies of 22 transition metals missed by 0.4 eV per atom on average, and a compound carries its elements' errors in proportion.", "Without spin–orbit coupling, which lowers free atoms of Tl, Pb, Bi and Po, the cohesive energy is too high.", "The states at the Fermi level are averaged over about 0.1 eV.", "A label such as O1 counts that element's sites, in the structure's order.", "The relaxed crystal is itself among the listed phases, one from the Materials Project.", "r²SCAN binds monovalent Cu in oxides too weakly against divalent Cu and the metal, by about 0.1 eV for each Cu atom in our test against measurement. So it makes Cu₂O unstable against CuO and Cu, though the real one is stable.", "Without a U, r²SCAN can turn an insulating oxide or halide with moments into a metal.", "r²SCAN can give a metal moments that are too large, or that the real one lacks, and can choose the wrong order."], "values": {"formation_energy_eV_per_atom": -1.682, "energy_above_hull_meV_per_atom": 29, "cohesive_energy_eV_per_atom": 4.4, "band_gap_eV": 0.0, "states_at_fermi_level_per_eV_per_atom": 0.08, "unenhanced_sommerfeld_coefficient_mJ_per_K2_per_mol_of_atoms": 0.2, "density_g_per_cm3": 7.07, "volume_Å3_per_atom": 15.33, "magnetic_order": "antiferromagnetic", "kind_of_order_is_decided_in_this_method": true, "net_moment_μB_per_formula_unit": 0.0, "formation_energy_with_spin_orbit_eV_per_atom": -1.674, "band_gap_with_spin_orbit_eV": 0.0, "states_at_fermi_level_with_spin_orbit_per_eV_per_atom": 0.08, "dimensions_of_bonding": 3, "is_polar": false, "nearest_neighbours_Å": {"Cu–O": 1.95, "Tl–O": 2.09, "Ca–O": 2.49, "Ba–O": 2.74}, "neighbours": {"Tl": "5 O (1 at 2.09 and 4 at 2.25 Å) [distorted TlO₅ square pyramid]", "Ba": "8 O (4 at 2.74 and 4 at 2.89 Å)", "Ca": "8 O at 2.49 Å [CaO₈ cube]", "Cu": "5 O (4 at 1.95 and 1 at 2.81 Å) [CuO₄ square]", "O1": "4 Tl at 2.25 Å", "O2": "1 Tl at 2.09 Å, 1 Cu at 2.81 Å and 4 Ba at 2.89 Å", "O3": "2 Cu at 1.95 Å (178° apart), 2 Ca at 2.49 Å and 2 Ba at 2.74 Å"}, "shortest_distances_of_other_pairs_Å": {"Cu–Cu": 3.04, "Ca–Cu": 3.15, "Ba–Cu": 3.38, "Ba–Ca": 3.47, "Tl–Tl": 3.56, "Ba–Ba": 3.91, "Ca–Ca": 3.91}, "lowest_mixture_of_other_formulas": [{"formula": "Ba2Cu3O6", "space_group": "P2/m", "share_of_atoms": 0.489, "formation_energy_eV_per_atom": -1.609, "structure_is_from": "Alexandria"}, {"formula": "Tl2BaO4", "space_group": "Pnma", "share_of_atoms": 0.311, "formation_energy_eV_per_atom": -1.443, "structure_is_from": "the Materials Project"}, {"formula": "Tl2CaO2", "space_group": "R-3m", "share_of_atoms": 0.111, "formation_energy_eV_per_atom": -1.706, "structure_is_by_analogy": true}, {"formula": "CaO", "space_group": "Fm-3m", "share_of_atoms": 0.089, "formation_energy_eV_per_atom": -3.219, "structure_is_from": "the Materials Project"}], "energy_above_that_mixture_meV_per_atom": 29}, "measured": ["Measured: density 7.46 g/cm³.", "Measured: density 7.46 g/cm³ (2212, theoretical density of ideal crystal).", "Measured: volume 14.52 Å³/atom (diffraction)."], "structure": {"cell": {"a": 3.905, "c": 30.148}, "sites": [["Tl", "4e", 0, 0, 0.2872], ["Ba", "4e", 0, 0, 0.1151], ["Ca", "2a", 0, 0, 0], ["Cu", "4e", 0, 0, 0.4496], ["O", "4d", 0, 0.5, 0.25], ["O", "4e", 0, 0, 0.3564], ["O", "8g", 0, 0.5, 0.0513]], "relaxed_in": "r²SCAN", "before_relaxation": {"source": "a calculated one from the Materials Project", "space_group": "I4/mmm", "cell": {"a": 3.95, "c": 30.646}, "sites": [["Tl", "4e", 0, 0, 0.287], ["Ba", "4e", 0, 0, 0.1153], ["Ca", "2a", 0, 0, 0], ["Cu", "4e", 0, 0, 0.4497], ["O", "4d", 0, 0.5, 0.25], ["O", "4e", 0, 0, 0.3559], ["O", "8g", 0, 0.5, 0.0515]]}}, "notes_on_the_results": {"notes": ["Through its 5 O, Tl shares edges with 4 Tl, and corners with 4 Tl (Tl–O–Tl 120°), 4 Ba and 1 Cu. Through its 8 O, Ba shares faces with 4 Ba, 1 Ca and 4 Cu, and corners with 4 Tl, 4 Ba and 4 Ca. Through its 8 O, Ca shares faces with 2 Ba, edges with 4 Ca and 8 Cu, and corners with 8 Ba. Through its 5 O, Cu shares faces with 4 Ba, edges with 4 Ca, and corners with 1 Tl and 4 Cu (Cu–O–Cu 178°).", "The formation energy is relative to hcp Tl, bcc Ba, fcc Ca, fcc Cu and O₂ molecules.", "Another structure of this formula, one from the Materials Project in space group I4/mmm too but with its atoms arranged differently, lies 26 meV per atom below the crystal. That structure has a formation energy of −1.708 eV per atom and 14.7 Å³ per atom, and is listed with 15 atoms in its primitive cell. On its own mesh of k-points, that structure's gap is zero in r²SCAN (a full calculation may find another magnetic order, and a gap that differs by about 1 eV)."]}, "run_times": {"relaxation_and_ground_state": ["r²SCAN single point, 7 runs (15 atoms): from 12 s (144 k-points, light settings) to 64 s (144 k-points, spin-polarised, light settings) on 4 vCPUs (AMD EPYC), summing to 2.8 min.", "r²SCAN single point, 12 runs (spin-polarised): from 12 s (30 atoms, 72 k-points, light settings) to 43 s (30 atoms, 243 k-points) on 16 vCPUs (AMD EPYC), summing to 4.2 min.", "r²SCAN relaxation, 3 runs (spin-polarised, 5 steps): from 20 s (15 atoms, 200 k-points) to 43 s (30 atoms, 96 k-points) on 16 vCPUs (AMD EPYC), summing to 85 s.", "r²SCAN single point with band energies (30 atoms, 243 k-points, bands at 96 k-points, spin-polarised): 74 s on 16 vCPUs (AMD EPYC).", "r²SCAN single point with density of states (30 atoms, 72 k-points, 576-point k-mesh for the density of states, spin-polarised): 81 s on 16 vCPUs (AMD EPYC).", "r²SCAN+SOC single point with density of states (30 atoms, 72 k-points, 576-point k-mesh for the density of states): 3.5 min on 16 vCPUs (AMD EPYC).", "Together these used 3.3 vCPU-hours."]}}